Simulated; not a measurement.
{"film": "amorphous In–Ga–Zn oxide (In:Ga:Zn = 4:1:1)", "defect": "an oxygen vacancy", "method": "Plane-wave PAW DFT in VASP 6.6.1, with the potentials In_d, Ga_d_GW, Zn, O and H, at 450 eV, in a periodic amorphous cell of about 72 metal atoms, made self-consistent at the one k-point (¼, ¼, ¼). Each run begins with a rough one in PBEsol, which in a charged cell gives a BRMIX warning, as it starts from neutral atoms. Every run is a single point at a structure that r²SCAN relaxed in our DFT code, in a cell that a learned potential had quenched. A defect's structure is a minimum from a search about one site. It needn't be the lowest there, nor its charge the stable one. The cell has one defect for about 100 O, and a uniform background cancels any charge. Its O are matched to the perfect film's by the least movement, which also names any vacant site, and a distance from the defect is from the nearest of that site and its H. r²SCAN and LAK are meta-GGAs, and HSE06 is a screened hybrid. A shift is a core electron's binding energy, as XPS sees it, less its element's mean in the perfect cell. An initial-state shift has no hole, and is that of the depth of r²SCAN's 1s level, for the metals too. A shift with the hole comes from the cost in total energy of taking an electron from one atom's O 1s, In 3d, Ga 2p or Zn 2p shell and out of the cell, while the valence electrons relax, without spin, and the atoms and the other core electrons are held. That cost less the 1s level's depth is set against its mean over eight O, or two atoms of that metal, drawn at random from the perfect cell, and the difference is added to the initial-state shift. A defect's cell is aligned with the perfect one on the levels of the half of the atoms that lie furthest from the defect. The atoms described are any hydroxyl's O, the nearest metal to any H on metal and, where electrons are trapped, the nearby metal or pair of metals whose spheres gain most s electrons in r²SCAN. Beside an H, those must also match the metals that hold the electrons in our DFT code. If that leaves no O or no metal, the most changed one is added, which is that within 4 Å whose 1s level the defect moves most, up or down. In, Ga and Zn count as bonded to O within 2.65, 2.35 and 2.5 Å, and to H within 2.45, 2.2 and 2.25, and H to O within 1.3.", "film's_making": "The film is modelled by 7 cubic, periodic and stoichiometric cells of 174 atoms, with no surface and no hydrogen of their own. A learned potential cooled each from a melt, at 10 K/ps from 1,900 to 700 K, at no pressure. 1 more of this film's cells was dropped for beginning to crystallise. r²SCAN relaxed the cells to zero pressure, though a cube keeps a shear stress of about 1 GPa, and aged them: it put a vacancy (neutral, and +2) or a proton at each O, or a hydride beside each metal atom, relaxed, undid that and relaxed again, and kept any form that was over 0.04 eV lower with no O–O or metal–metal bond. A wider search can still find lower ones. A sputtered or ALD film isn't made so, and its structure may differ.", "known_errors": "An initial-state shift can have the wrong sign beside a defect: in our first 450 or so defects, r²SCAN's hole added 0.4 to 1.0 eV at a hydroxyl, and took 0.3 to 1.0 eV from a metal with trapped electrons, 0.2 ± 0.1 from a hydride's metal and 0.1 ± 0.2 from an O beside a vacancy. Beside a charged defect that was alone, with no free carriers, the shifts would be roughly 0.2 eV higher for each positive charge and lower for each negative one, which can be 100% of them, and that isn't added. The few drawn atoms leave the zero of the shifts with a hole unsure by about 0.04 eV, or 8% of a shift of 0.5 eV. In five defects' cells, a cutoff of 600 eV or four k-points moved r²SCAN's shifts by at most 0.01 eV, or 2% of their mean size. Between gases, such shifts were within about 5% of those of PySCF with all electrons, though each metal had only two or three gases. No larger cell was tried, and no second code has repeated a film.", "lab_check": "Against hydroxyls' measured O 1s shifts in eight crystalline hydroxides and oxyhydroxides, r²SCAN's were 14% (0.16 eV) off on average, mostly too small, which passes our bar of 25%. LAK's and HSE06's were 12% off. In amorphous InGaZnO₄, ZnGa₂O₄ and ZnAl₂O₄, seven separations of O 1s from a metal's line, less the same in that metal's own oxide, were 92% (0.23 eV) off in r²SCAN, which misses that bar, though the sources themselves scatter by 0.1 to 0.3 eV. The shifts of metal–metal bonds in GaSe and InSe had the right sign and were 33% too small, but are too few for a test. No shift at a vacancy or a hydride was checked.", "series": "XPS shifts: oxygen vacancies in amorphous In–Ga–Zn oxide (In:Ga:Zn = 4:1:1)", "cell": {"name": "cell 7, site 130", "atoms_with_no_defect": "In48 Ga12 Zn12 O102", "side_Å": 13.24, "film's_density_g/cm³": 6.37}, "charge": "+2", "metals_about_the_vacant_site_in_the_perfect_film": "In4", "atoms_within_4_Å_of_the_defect_or_described_below,_by_their_numbers_in_this_cell,_xyz_in_Å": "the vacant site: 0.00 0.00 0.00; In 23: 0.78 1.69 -0.72; O 138: -0.70 -0.98 -1.93; O 88: -1.28 1.88 -0.57; O 105: 2.08 -1.19 0.48; In 40: 0.89 -2.19 -0.96; O 149: 1.32 1.64 1.44; In 24: 1.22 -0.55 2.22; In 26: -2.34 0.21 -1.25; O 84: -0.67 -2.65 0.58; O 148: -0.75 -0.53 2.73; O 104: 2.73 0.81 -1.11; O 113: -3.05 -0.62 0.49; O 161: 0.20 1.75 -2.90; In 22: 0.57 -0.27 -3.55; In 25: -2.32 -2.19 1.76; O 110: 1.95 -1.57 -2.65; Ga 48: 3.73 -0.35 0.12; O 126: -1.41 2.62 2.44; Ga 49: 0.42 2.93 2.54; In 11: -2.43 0.89 2.96; O 75: 1.80 3.41 -1.03", "about_this_form": ["A wider search in r²SCAN has since found a lower form at this site and charge.", "The perfect film here is a lower form of the cell, to which the search for this defect led, though the drawn atoms are the first form's.", "The film doesn't go back once this defect is undone, so its changes include a lasting rearrangement."], "atoms": [{"line": "O 1s of atom 75", "is": "the most changed O within 4 Å", "neighbours_(and_how_many_O_each_metal_has)": "In at 2.02 Å (5 O), In at 2.03 Å (6 O), Zn at 2.09 Å (5 O)", "from_the_defect_Å": 3.99, "in_the_perfect_film": "Zn at 1.97 Å (4 O), In at 2.10 Å (6 O), In at 2.11 Å (6 O), In at 2.39 Å (6 O)", "moved_from_there_Å": 0.82, "initial-state_shift_in_r²SCAN_eV": -0.75, "of_which_the_change_from_the_perfect_film_eV": -1.16, "shift_with_the_hole_eV": {"r²SCAN": -0.74, "LAK": -0.76, "HSE06": -0.76}}, {"line": "In 3d of atom 24", "is": "the most changed metal within 4 Å", "neighbours": "O at 2.04, 2.04, 2.07, 2.33 and 2.48 Å; nearest metal In at 3.25 Å", "from_the_defect_Å": 2.59, "in_the_perfect_film": "O at 2.06, 2.08, 2.11, 2.18 and 2.27 Å; nearest metal In at 3.21 Å", "moved_from_there_Å": 0.48, "initial-state_shift_in_r²SCAN_eV": 0.5, "of_which_the_change_from_the_perfect_film_eV": 0.45, "shift_with_the_hole_eV": {"r²SCAN": 0.47, "LAK": 0.45, "HSE06": 0.5}}], "other_atoms_within_4_Å": {"columns": "the atom (and its neighbours), its distance from the defect in Å, its initial-state shift in r²SCAN, and the change in that from the perfect film, in eV", "rows": ["In 23 (5 O, was 6 O) 2.00 0.17 -0.19", "O 138 (In4) 2.27 0.63 0.49", "O 88 (In3, was In4) 2.35 0.07 -0.03", "O 105 (In2GaZn) 2.45 0.34 0.41", "In 40 (6 O, was 7 O) 2.55 -0.06 0.08", "O 149 (In2GaZn) 2.55 0.80 0.00", "In 26 (5 O) 2.66 0.37 0.17", "O 84 (In3) 2.79 -0.28 0.13", "O 148 (In4) 2.88 0.48 0.27", "O 104 (In2GaZn) 3.05 0.13 0.17", "O 113 (In3) 3.15 0.28 0.17", "O 161 (In4) 3.39 0.23 -0.08", "In 22 (5 O) 3.61 0.18 -0.05", "In 25 (6 O) 3.64 -0.05 0.08", "O 110 (In3) 3.65 -0.31 -0.13", "Ga 48 (5 O) 3.75 0.10 0.09", "O 126 (In2Ga) 3.85 0.41 0.13", "Ga 49 (4 O) 3.90 0.03 0.00", "In 11 (5 O) 3.93 0.49 0.10"]}, "initial-state_shifts_in_r²SCAN_of_the_cell's_101_O": {"mean_change_from_the_perfect_film_of_the_12_within_4_Å_eV": 0.03, "greatest_eV": {"here": 1.08, "at_the_same_sites_in_the_perfect_film": 1.26}, "number_over_+0.8_eV": {"here": 3, "at_the_same_sites_in_the_perfect_film": 3}}, "rough_addition_to_the_shifts_beside_the_defect_if_it_were_alone,_with_no_background_or_free_carriers,_as_a_point_charge_in_the_film's_calculated_static_permittivity_eV": 0.36, "mean_seconds_for_one_hole_on_16_vCPUs,_with_the_last_two_starting_from_r²SCAN's_orbitals": {"the start in PBEsol": 268, "r²SCAN": 442, "LAK": 572, "HSE06": 2813}, "run_times": ["r²SCAN ground state, with core levels and field gradients, in VASP, 2 runs (173 to 174 atoms): 468 to 732 s each on 16 vCPUs (AMD EPYC).", "single points with a core hole in r²SCAN, then LAK, then HSE06, in VASP, 2 runs (173 atoms): 3,736 to 4,454 s each on 16 vCPUs (AMD EPYC).", "LAK ground state, with core levels and field gradients, in VASP (173 atoms): 743 s on 16 vCPUs (AMD EPYC).", "HSE06 ground state, with core levels and field gradients, in VASP (173 atoms): 3,878 s on 16 vCPUs (AMD EPYC)."]}